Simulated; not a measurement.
{"material": "amorphous Al₇₃Ba₂₀Hf₇ oxide", "family": "amorphous high-κ oxides", "design": {"base": "Al", "second": "Ba", "second_percent": 20, "third": "Hf", "third_percent": 7, "fourth": null, "fourth_percent": 0, "nitrogen": 0}, "nominal_atomic_percent": {"Al": 29.98, "Ba": 8.21, "Hf": 2.87, "O": 58.93}, "method": "One cell of this glass, which learned potentials quenched from the melt and DFT then relaxed. One cell's values scatter about the glass's. Springs kept the hot anions from pairing. So fast a quench leaves more disorder than a real glass has, and the composition may really crystallise or unmix. VASP then calculated the cells in r²SCAN+rVV10 at one k-point, without spin. A cell counts as relaxed if no force is over 0.15 eV/Å. A learned potential proposes how the ions follow a strain or a field, and directions in which it slides are pinned. That can leave one cell's modulus a fifth too high. The moduli are Voigt's averages, an upper bound. Neighbours are counted within 1.32 times the cation's usual distance to its three nearest anions, and their means are over the cations. The mean bond length averages each kind of bond's median. The formation energy is from the elements' crystals and molecules, whose runs had their own cutoff and k-meshes, with no correction. The electrons' responses are plain r²SCAN's. The spectrum is of independent electrons on a finer mesh, with the empty bands raised by HSE06's shift. Tauc's line is fitted where α is 30,000 to 200,000 per cm, and no gap is given where it ends well below the cells' lowest transitions. The index is at 633 nm, from ε∞ in a finite field, with that spectrum's dispersion.", "check_against_measurements": {"summary": "Against measurements on dense films and bulk glasses of oxides and oxynitrides, this method's mean error, and its root-mean-square error in a change, were: density 1% low and 5% (45 cases); Young's modulus 18% low and 21% (29 cases); index 1% high and 3% (34 cases); dielectric constant κ 3% low and 37% (76 cases); Tauc gap 13% low and 23% (31 cases, and 1 with no value). Over amorphous materials of all sorts, they were 1% high and 2% for 50 bond lengths, and 1% high and 13% for 53 coordination numbers. No formation energy or thermal conductivity was compared.", "properties": {"density": {"bar": "met", "least_change_taken_as_resolved": "12%"}, "Young's modulus": {"bar": "missed, with an error in a change of 21% (23% among films), against a bar of 11% and 64% for predicting no change", "least_change_taken_as_resolved": "26%"}, "refractive index": {"bar": "missed, with an error in a change of 4.1% among films, against a bar of 3.5% and 19% for predicting no change", "least_change_taken_as_resolved": "7%"}, "dielectric constant κ": {"bar": "missed, with an error in a change of 37% (45% among films), against a bar of 15% and 90% for predicting no change", "least_change_taken_as_resolved": "57%"}, "Tauc gap": {"bar": "missed, with an error in a change of 23%, against a bar of 9% and 39% for predicting no change", "least_change_taken_as_resolved": "26%"}, "mean bond length": {"bar": "missed, with an error in a change of 2.7% among films, against a bar of 2% and 22% for predicting no change", "least_change_taken_as_resolved": "4%"}, "mean coordination number": {"bar": "missed, with an error in a change of 13% (15% among films), against a bar of 10% and 69% for predicting no change", "least_change_taken_as_resolved": "17%"}}}, "atoms_in_the_cell": {"Al": 30, "Ba": 9, "Hf": 3, "O": 60}, "density_g_per_cm3": 4.191, "youngs_modulus_gpa": 106.054, "mean_coordination": 5.048, "mean_bond_length_angstrom": 2.131, "formation_energy_ev_per_atom": -3.292, "static_dielectric_constant": 9.754, "refractive_index": 1.715, "tauc_gap_ev": 5.778, "bulk_modulus_gpa": 85.113, "shear_modulus_gpa": 41.032, "electronic_dielectric_constant": 2.886, "hse06_gap_between_levels_at_gamma_ev": 4.966, "failures": [], "structure_from_the_learned_potential": {"cubic_cell_side_angstrom": 11.206, "positions_angstrom": {"Al": [[10.188, 5.055, 3.258], [7.495, 11.135, 0.967], [0.256, 7.243, 5.074], [1.08, 3.127, 0.107], [6.765, 8.153, 7.403], [2.385, 5.391, 9.625], [6.267, 9.698, 3.682], [7.198, 5.11, 11.067], [2.961, 4.245, 3.729], [2.427, 1.371, 5.595], [0.85, 8.029, 10.625], [9.027, 1.911, 3.105], [6.586, 2.593, 10.682], [5.31, 10.786, 6.274], [9.537, 3.981, 0.675], [9.774, 9.248, 6.636], [8.321, 7.353, 4.802], [4.904, 0.534, 1.78], [5.467, 4.66, 8.788], [6.423, 1.646, 4.343], [0.959, 8.236, 2.766], [3.03, 9.335, 0.579], [5.129, 3.187, 1.864], [0.682, 2.591, 3.451], [3.318, 1.176, 10.89], [11.043, 10.861, 4.224], [4.378, 3.708, 6.075], [4.696, 1.719, 8.12], [1.246, 5.647, 1.404], [5.214, 7.03, 10.31]], "Ba": [[10.103, 5.555, 9.125], [4.65, 6.852, 2.419], [8.885, 7.767, 1.503], [11.069, 0.276, 0.811], [7.672, 4.432, 5.943], [5.629, 10.17, 9.637], [3.269, 6.949, 6.767], [1.397, 11.132, 8.372], [9.462, 1.511, 7.106]], "Hf": [[0.821, 4.099, 6.501], [3.053, 9.982, 4.101], [9.407, 9.61, 9.428]], "O": [[10.857, 5.046, 1.605], [5.981, 1.826, 2.639], [8.249, 9.227, 7.708], [10.151, 0.166, 9.409], [11.083, 6.847, 3.405], [1.484, 0.032, 4.692], [1.605, 8.337, 4.6], [7.564, 8.522, 3.745], [1.695, 1.658, 10.573], [8.116, 9.934, 11.024], [11.076, 9.677, 2.874], [8.717, 5.846, 3.971], [1.626, 9.596, 10.744], [9.22, 3.505, 2.419], [4.76, 8.871, 4.121], [0.992, 1.99, 6.531], [10.165, 3.972, 7.095], [5.662, 2.893, 5.26], [9.86, 7.89, 5.56], [8.81, 5.589, 0.284], [8.71, 0.695, 1.891], [3.87, 10.87, 0.481], [2.299, 5.519, 2.753], [5.528, 2.903, 9.186], [10.859, 9.16, 7.976], [3.855, 0.19, 3.125], [10.659, 1.302, 3.604], [8.165, 3.242, 10.853], [0.044, 4.031, 4.321], [6.259, 11.113, 4.793], [8.122, 2.013, 4.592], [4.186, 5.668, 9.587], [3.799, 0.768, 9.258], [5.929, 0.666, 7.503], [1.531, 6.905, 9.51], [10.038, 10.641, 5.644], [0.972, 2.588, 1.759], [4.126, 8.144, 11.131], [3.607, 2.338, 6.865], [2.568, 9.015, 2.269], [7.007, 5.188, 9.311], [5.958, 3.928, 0.526], [3.577, 11.081, 5.933], [6.286, 6.572, 0.409], [6.232, 10.388, 2.017], [6.401, 0.947, 0.019], [10.313, 8.202, 10.501], [5.179, 4.856, 7.106], [3.102, 4.729, 5.416], [4.094, 2.081, 0.961], [2.329, 2.589, 4.182], [5.458, 9.179, 6.884], [10.731, 3.483, 10.663], [1.034, 7.384, 1.08], [1.957, 4.708, 0.01], [6.042, 7.724, 8.943], [7.333, 7.013, 6.214], [1.809, 4.508, 8.231], [4.555, 4.287, 3.024], [0.809, 6.147, 6.257]]}}, "structure_relaxed_by_dft": {"cubic_cell_side_angstrom": 11.195, "positions_angstrom": {"Al": [[10.18, 5.043, 3.254], [7.487, 11.113, 0.971], [0.254, 7.232, 5.071], [1.087, 3.128, 0.115], [6.737, 8.136, 7.385], [2.389, 5.376, 9.626], [6.261, 9.688, 3.68], [7.206, 5.096, 11.049], [2.958, 4.251, 3.73], [2.435, 1.361, 5.576], [0.862, 8.034, 10.601], [9.02, 1.905, 3.104], [6.577, 2.586, 10.679], [5.303, 10.775, 6.27], [9.539, 3.98, 0.672], [9.752, 9.236, 6.618], [8.306, 7.339, 4.782], [4.894, 0.538, 1.785], [5.463, 4.651, 8.78], [6.415, 1.651, 4.345], [0.964, 8.221, 2.758], [3.036, 9.333, 0.578], [5.118, 3.195, 1.864], [0.69, 2.576, 3.454], [3.327, 1.17, 10.878], [11.026, 10.843, 4.207], [4.362, 3.704, 6.075], [4.693, 1.71, 8.112], [1.245, 5.654, 1.413], [5.211, 7.016, 10.301]], "Ba": [[10.124, 5.561, 9.108], [4.658, 6.854, 2.41], [8.893, 7.761, 1.48], [11.059, 0.285, 0.806], [7.664, 4.438, 5.967], [5.644, 10.152, 9.631], [3.234, 6.949, 6.821], [1.365, 0.025, 8.376], [9.414, 1.504, 7.056]], "Hf": [[0.823, 4.086, 6.49], [3.042, 9.96, 4.1], [9.399, 9.605, 9.408]], "O": [[10.85, 5.042, 1.602], [5.962, 1.832, 2.647], [8.231, 9.201, 7.696], [10.123, 0.183, 9.413], [11.076, 6.837, 3.399], [1.476, 0.024, 4.689], [1.604, 8.327, 4.602], [7.556, 8.508, 3.724], [1.705, 1.666, 10.563], [8.113, 9.917, 11.012], [11.079, 9.669, 2.857], [8.711, 5.826, 3.969], [1.632, 9.603, 10.732], [9.216, 3.497, 2.415], [4.758, 8.862, 4.127], [0.99, 1.993, 6.496], [10.149, 3.96, 7.086], [5.656, 2.89, 5.272], [9.84, 7.866, 5.556], [8.819, 5.589, 0.265], [8.7, 0.676, 1.908], [3.887, 10.857, 0.477], [2.299, 5.532, 2.761], [5.523, 2.894, 9.18], [10.849, 9.185, 7.953], [3.825, 0.188, 3.11], [10.649, 1.299, 3.601], [8.155, 3.244, 10.865], [0.057, 4.02, 4.32], [6.255, 11.105, 4.79], [8.116, 2.016, 4.593], [4.185, 5.652, 9.589], [3.796, 0.755, 9.244], [5.937, 0.665, 7.495], [1.547, 6.898, 9.493], [10.003, 10.621, 5.613], [0.975, 2.582, 1.762], [4.12, 8.135, 11.109], [3.598, 2.327, 6.86], [2.578, 8.994, 2.265], [7.013, 5.165, 9.288], [5.947, 3.929, 0.524], [3.575, 11.07, 5.931], [6.295, 6.564, 0.403], [6.218, 10.383, 2.021], [6.396, 0.941, 0.029], [10.318, 8.21, 10.479], [5.155, 4.858, 7.103], [3.07, 4.714, 5.426], [4.09, 2.085, 0.957], [2.344, 2.579, 4.167], [5.43, 9.172, 6.892], [10.731, 3.473, 10.651], [1.03, 7.384, 1.068], [1.962, 4.709, 0.025], [6.027, 7.7, 8.926], [7.302, 7.008, 6.186], [1.802, 4.485, 8.239], [4.557, 4.297, 3.035], [0.789, 6.134, 6.264]]}}, "run_times": ["melt and quench on the learned potential PET-MAD-S 1.6 (with VASP's single points, to correct its pressure), 6 runs (100 to 102 atoms): 6,837 to 7,922 s each on 4 vCPUs (AMD EPYC, Intel Xeon).", "r²SCAN+rVV10 relaxation in VASP, 6 runs (100 to 102 atoms): 309 to 958 s each on 16 vCPUs (AMD EPYC).", "r²SCAN response to a field in VASP, 4 runs (100 to 102 atoms): 736 to 2,113 s each on 16 vCPUs (AMD EPYC, Intel Xeon).", "r²SCAN+rVV10 force constants in VASP, 4 runs (100 to 102 atoms): 424 to 762 s each on 16 vCPUs (AMD EPYC, Intel Xeon).", "r²SCAN+rVV10 elastic constants in VASP, 6 runs (100 to 102 atoms): 725 to 1,490 s each on 16 vCPUs (AMD EPYC, Intel Xeon).", "HSE06 levels in VASP, 4 runs (100 to 102 atoms): 138 to 353 s each on 16 vCPUs (AMD EPYC, Intel Xeon).", "r²SCAN optical spectrum in VASP, 4 runs (100 to 102 atoms): 887 to 1,850 s each on 16 vCPUs (AMD EPYC)."]}